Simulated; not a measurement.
{"series": "A molecule breaks one of a surface atom's bonds (the etchant: HF; the proton's relay: H₂O; the atom's end groups: F₂; the atom's bonds to the solid: 2; the kind of bond: one to the solid)", "what_changes": "the surface and its site", "about": "These values are gathered from the members' own records, and the series may have further members that aren't given here. A pair of members is compared in the methods that have both. The methods disagree on it if two put it in opposite orders, each by more than any stated margin, and it's otherwise too close to tell if one is within that margin. Signs are counted likewise. A percentage is null where the mean size is within the margin. Agreement between methods doesn't show that they're right.", "quantities": [{"quantity": "the barrier from the lowest earlier minimum on the surface to the saddle, in eV", "methods_and_checks": ["Plane-wave PAW DFT on slabs in VASP 6.6.1, with no zero-point terms. A learned potential proposed the structures, r²SCAN+rVV10 converged them, and any other method is a single point on those. Where 17 saddles from the same search were set against experiments, mostly for small molecules on silicon and metals, r²SCAN+rVV10's energy from the gas was off by 0.38 eV on average (70% of their mean size), and too low in 16. Against seven measured activation energies of eliminations from silanes, halodisilanes and germanes in the gas, r²SCAN+rVV10 with zero-point terms was off by 0.18 eV on average (8%), and missed our mark on the changes between like reactions (0.28 eV off, or about 100% of their mean size). On those molecules ωB97M-V (7%) and CCSD(T) (5%) met our marks. The highest step of one atom's removal didn't predict the measured activation energies of eight whole etches of Si and SiO₂, and missed our mark. Three of those, all by halogens or their atoms, had a stage for which no path to a stable product was found, and the other five were off by 0.8 eV on average (about 80%). These checks, and any counts of repeated searches, are from calculations in our DFT code, another code. The quickest 26 of 28 steps that were searched afresh in both codes had the same sort of outcome, though in one a search found only a part of the path. Their r²SCAN+rVV10 barriers and other energies differed by a mean 0.018 eV (under 2%), and by at most 0.05 eV but for two reaction energies (0.13 and 0.28 eV), whose searches probably found different products. The other 2 weren't compared. RPBE has no dispersion term, so can put a state that dispersion binds, as it does a large adsorbed molecule, far too high. The methods' agreement is therefore also counted without it. A value “on a cluster” is a hybrid's on the slab, corrected to the named method on a cluster that is cut from it, and so isn't independent of that hybrid's."], "members": [{"member": "amorphous SiO₂ with 4.1 F per nm²; site 2; (*O)₂SiF₂; bond to *O (a back bond)", "note": "Its own record lists a doubt.", "r²SCAN+rVV10": 0.4, "CCSD(T) on a cluster": 0.49, "HSE06-D3(BJ)": 0.42, "rev-vdW-DF2": 0.38, "RPBE": 0.35, "ωB97M-V on a cluster": 0.37}, {"member": "α-quartz SiO₂(0001) with 9.7 F per nm²; site 1; (*O)₂SiF₂; bond to *O (a back bond)", "note": "Its own record lists a doubt. Its saddle is very loose, or another motion's.", "r²SCAN+rVV10": 0.71, "CCSD(T) on a cluster": 0.94, "HSE06-D3(BJ)": 0.87, "rev-vdW-DF2": 0.77, "RPBE": 1.23, "ωB97M-V on a cluster": 0.88}], "agreement": {"margin": 0.03, "all methods but CCSD(T) on a cluster and RPBE and ωB97M-V on a cluster": {"on_each_member's_sign": {"agree": 2, "disagree": 0}, "on_each_pair's_order": {"agree": 1, "disagree": 0}}, "all methods": {"on_each_member's_sign": {"agree": 2, "disagree": 0}, "on_each_pair's_order": {"agree": 1, "disagree": 0}}, "HSE06-D3(BJ) against r²SCAN+rVV10": {"on_each_member's_sign": {"agree": 2, "disagree": 0}, "on_each_pair's_order": {"agree": 1, "disagree": 0}, "mean_difference": 0.09, "mean_absolute_difference_as_percent_of_the_mean_size": 16.2, "mean_absolute_difference_in_changes_between_members_as_percent_of_their_mean_size": 45.2}, "rev-vdW-DF2 against r²SCAN+rVV10": {"on_each_member's_sign": {"agree": 2, "disagree": 0}, "on_each_pair's_order": {"agree": 1, "disagree": 0}, "mean_difference": 0.02, "mean_absolute_difference_as_percent_of_the_mean_size": 7.2, "mean_absolute_difference_in_changes_between_members_as_percent_of_their_mean_size": 25.8}, "CCSD(T) on a cluster against r²SCAN+rVV10": {"on_each_member's_sign": {"agree": 2, "disagree": 0}, "on_each_pair's_order": {"agree": 1, "disagree": 0}, "mean_difference": 0.16, "mean_absolute_difference_as_percent_of_the_mean_size": 28.8, "mean_absolute_difference_in_changes_between_members_as_percent_of_their_mean_size": 45.2}, "RPBE against r²SCAN+rVV10": {"on_each_member's_sign": {"agree": 2, "disagree": 0}, "on_each_pair's_order": {"agree": 1, "disagree": 0}, "mean_difference": 0.235, "mean_absolute_difference_as_percent_of_the_mean_size": 51.4, "mean_absolute_difference_in_changes_between_members_as_percent_of_their_mean_size": 183.9}, "ωB97M-V on a cluster against r²SCAN+rVV10": {"on_each_member's_sign": {"agree": 2, "disagree": 0}, "on_each_pair's_order": {"agree": 1, "disagree": 0}, "mean_difference": 0.07, "mean_absolute_difference_as_percent_of_the_mean_size": 18.0, "mean_absolute_difference_in_changes_between_members_as_percent_of_their_mean_size": 64.5}}}, {"quantity": "the largest rise on the whole way from the reactants to the products, any desorption included, in eV", "methods_and_checks": ["Plane-wave PAW DFT on slabs in VASP 6.6.1, with no zero-point terms. A learned potential proposed the structures, r²SCAN+rVV10 converged them, and any other method is a single point on those. Where 17 saddles from the same search were set against experiments, mostly for small molecules on silicon and metals, r²SCAN+rVV10's energy from the gas was off by 0.38 eV on average (70% of their mean size), and too low in 16. Against seven measured activation energies of eliminations from silanes, halodisilanes and germanes in the gas, r²SCAN+rVV10 with zero-point terms was off by 0.18 eV on average (8%), and missed our mark on the changes between like reactions (0.28 eV off, or about 100% of their mean size). On those molecules ωB97M-V (7%) and CCSD(T) (5%) met our marks. The highest step of one atom's removal didn't predict the measured activation energies of eight whole etches of Si and SiO₂, and missed our mark. Three of those, all by halogens or their atoms, had a stage for which no path to a stable product was found, and the other five were off by 0.8 eV on average (about 80%). These checks, and any counts of repeated searches, are from calculations in our DFT code, another code. The quickest 26 of 28 steps that were searched afresh in both codes had the same sort of outcome, though in one a search found only a part of the path. Their r²SCAN+rVV10 barriers and other energies differed by a mean 0.018 eV (under 2%), and by at most 0.05 eV but for two reaction energies (0.13 and 0.28 eV), whose searches probably found different products. The other 2 weren't compared. RPBE has no dispersion term, so can put a state that dispersion binds, as it does a large adsorbed molecule, far too high. The methods' agreement is therefore also counted without it. A value “on a cluster” is a hybrid's on the slab, corrected to the named method on a cluster that is cut from it, and so isn't independent of that hybrid's."], "members": [{"member": "amorphous SiO₂ with 4.1 F per nm²; site 2; (*O)₂SiF₂; bond to *O (a back bond)", "note": "Its own record lists a doubt. It includes the relay's own desorption.", "r²SCAN+rVV10": 0.76, "CCSD(T) on a cluster": 0.54, "HSE06-D3(BJ)": 0.62, "rev-vdW-DF2": 0.67, "RPBE": 0.35, "ωB97M-V on a cluster": 0.55}, {"member": "α-quartz SiO₂(0001) with 9.7 F per nm²; site 1; (*O)₂SiF₂; bond to *O (a back bond)", "note": "Its own record lists a doubt. It includes the relay's own desorption. In r²SCAN+rVV10 its surface after the step lies 0.38 eV above the lowest product found, so a better way to the gas may need up to that much less.", "r²SCAN+rVV10": 0.81, "CCSD(T) on a cluster": 0.94, "HSE06-D3(BJ)": 0.87, "rev-vdW-DF2": 0.8, "RPBE": 1.23, "ωB97M-V on a cluster": 0.88}], "agreement": {"margin": 0.03, "all methods but CCSD(T) on a cluster and RPBE and ωB97M-V on a cluster": {"on_each_member's_sign": {"agree": 2, "disagree": 0}, "on_each_pair's_order": {"agree": 1, "disagree": 0}}, "all methods": {"on_each_member's_sign": {"agree": 2, "disagree": 0}, "on_each_pair's_order": {"agree": 1, "disagree": 0}}, "HSE06-D3(BJ) against r²SCAN+rVV10": {"on_each_member's_sign": {"agree": 2, "disagree": 0}, "on_each_pair's_order": {"agree": 1, "disagree": 0}, "mean_difference": -0.04, "mean_absolute_difference_as_percent_of_the_mean_size": 12.7, "mean_absolute_difference_in_changes_between_members_as_percent_of_their_mean_size": 400.0}, "rev-vdW-DF2 against r²SCAN+rVV10": {"on_each_member's_sign": {"agree": 2, "disagree": 0}, "on_each_pair's_order": {"agree": 1, "disagree": 0}, "mean_difference": -0.05, "mean_absolute_difference_as_percent_of_the_mean_size": 6.4, "mean_absolute_difference_in_changes_between_members_as_percent_of_their_mean_size": 160.0}, "CCSD(T) on a cluster against r²SCAN+rVV10": {"on_each_member's_sign": {"agree": 2, "disagree": 0}, "on_each_pair's_order": {"agree": 1, "disagree": 0}, "mean_difference": -0.045, "mean_absolute_difference_as_percent_of_the_mean_size": 22.3, "mean_absolute_difference_in_changes_between_members_as_percent_of_their_mean_size": 700.0}, "RPBE against r²SCAN+rVV10": {"on_each_member's_sign": {"agree": 2, "disagree": 0}, "on_each_pair's_order": {"agree": 1, "disagree": 0}, "mean_difference": 0.005, "mean_absolute_difference_as_percent_of_the_mean_size": 52.9, "mean_absolute_difference_in_changes_between_members_as_percent_of_their_mean_size": 1660.0}, "ωB97M-V on a cluster against r²SCAN+rVV10": {"on_each_member's_sign": {"agree": 2, "disagree": 0}, "on_each_pair's_order": {"agree": 1, "disagree": 0}, "mean_difference": -0.07, "mean_absolute_difference_as_percent_of_the_mean_size": 17.8, "mean_absolute_difference_in_changes_between_members_as_percent_of_their_mean_size": 560.0}}}, {"quantity": "the saddle's energy from the gas, in eV", "methods_and_checks": ["Plane-wave PAW DFT on slabs in VASP 6.6.1, with no zero-point terms. A learned potential proposed the structures, r²SCAN+rVV10 converged them, and any other method is a single point on those. Where 17 saddles from the same search were set against experiments, mostly for small molecules on silicon and metals, r²SCAN+rVV10's energy from the gas was off by 0.38 eV on average (70% of their mean size), and too low in 16. Against seven measured activation energies of eliminations from silanes, halodisilanes and germanes in the gas, r²SCAN+rVV10 with zero-point terms was off by 0.18 eV on average (8%), and missed our mark on the changes between like reactions (0.28 eV off, or about 100% of their mean size). On those molecules ωB97M-V (7%) and CCSD(T) (5%) met our marks. The highest step of one atom's removal didn't predict the measured activation energies of eight whole etches of Si and SiO₂, and missed our mark. Three of those, all by halogens or their atoms, had a stage for which no path to a stable product was found, and the other five were off by 0.8 eV on average (about 80%). These checks, and any counts of repeated searches, are from calculations in our DFT code, another code. The quickest 26 of 28 steps that were searched afresh in both codes had the same sort of outcome, though in one a search found only a part of the path. Their r²SCAN+rVV10 barriers and other energies differed by a mean 0.018 eV (under 2%), and by at most 0.05 eV but for two reaction energies (0.13 and 0.28 eV), whose searches probably found different products. The other 2 weren't compared. RPBE has no dispersion term, so can put a state that dispersion binds, as it does a large adsorbed molecule, far too high. The methods' agreement is therefore also counted without it. A value “on a cluster” is a hybrid's on the slab, corrected to the named method on a cluster that is cut from it, and so isn't independent of that hybrid's."], "members": [{"member": "amorphous SiO₂ with 4.1 F per nm²; site 2; (*O)₂SiF₂; bond to *O (a back bond)", "note": "Its own record lists a doubt.", "r²SCAN+rVV10": -0.75, "CCSD(T) on a cluster": -0.36, "HSE06-D3(BJ)": -0.51, "rev-vdW-DF2": -0.6, "RPBE": 0.33, "ωB97M-V on a cluster": -0.52}, {"member": "α-quartz SiO₂(0001) with 9.7 F per nm²; site 1; (*O)₂SiF₂; bond to *O (a back bond)", "note": "Its own record lists a doubt. Its saddle is very loose, or another motion's.", "r²SCAN+rVV10": -0.16, "CCSD(T) on a cluster": 0.29, "HSE06-D3(BJ)": 0.16, "rev-vdW-DF2": 0.04, "RPBE": 0.99, "ωB97M-V on a cluster": 0.15}], "agreement": {"margin": 0.03, "all methods but CCSD(T) on a cluster and RPBE and ωB97M-V on a cluster": {"on_each_member's_sign": {"agree": 1, "disagree": 1}, "on_each_pair's_order": {"agree": 1, "disagree": 0}}, "all methods": {"on_each_member's_sign": {"agree": 0, "disagree": 2}, "on_each_pair's_order": {"agree": 1, "disagree": 0}}, "HSE06-D3(BJ) against r²SCAN+rVV10": {"on_each_member's_sign": {"agree": 1, "disagree": 1}, "on_each_pair's_order": {"agree": 1, "disagree": 0}, "mean_difference": 0.28, "mean_absolute_difference_as_percent_of_the_mean_size": 61.5, "mean_absolute_difference_in_changes_between_members_as_percent_of_their_mean_size": 13.6}, "rev-vdW-DF2 against r²SCAN+rVV10": {"on_each_member's_sign": {"agree": 1, "disagree": 1}, "on_each_pair's_order": {"agree": 1, "disagree": 0}, "mean_difference": 0.175, "mean_absolute_difference_as_percent_of_the_mean_size": 38.5, "mean_absolute_difference_in_changes_between_members_as_percent_of_their_mean_size": 8.5}, "CCSD(T) on a cluster against r²SCAN+rVV10": {"on_each_member's_sign": {"agree": 1, "disagree": 1}, "on_each_pair's_order": {"agree": 1, "disagree": 0}, "mean_difference": 0.42, "mean_absolute_difference_as_percent_of_the_mean_size": 92.3, "mean_absolute_difference_in_changes_between_members_as_percent_of_their_mean_size": 10.2}, "RPBE against r²SCAN+rVV10": {"on_each_member's_sign": {"agree": 0, "disagree": 2}, "on_each_pair's_order": {"agree": 1, "disagree": 0}, "mean_difference": 1.11, "mean_absolute_difference_as_percent_of_the_mean_size": 245.1, "mean_absolute_difference_in_changes_between_members_as_percent_of_their_mean_size": 11.9}, "ωB97M-V on a cluster against r²SCAN+rVV10": {"on_each_member's_sign": {"agree": 1, "disagree": 1}, "on_each_pair's_order": {"agree": 1, "disagree": 0}, "mean_difference": 0.27, "mean_absolute_difference_as_percent_of_the_mean_size": 59.3, "mean_absolute_difference_in_changes_between_members_as_percent_of_their_mean_size": 13.6}}}, {"quantity": "the adsorption energy, in eV", "methods_and_checks": ["Plane-wave PAW DFT on slabs in VASP 6.6.1, with no zero-point terms. A learned potential proposed the structures, r²SCAN+rVV10 converged them, and any other method is a single point on those. Where 17 saddles from the same search were set against experiments, mostly for small molecules on silicon and metals, r²SCAN+rVV10's energy from the gas was off by 0.38 eV on average (70% of their mean size), and too low in 16. Against seven measured activation energies of eliminations from silanes, halodisilanes and germanes in the gas, r²SCAN+rVV10 with zero-point terms was off by 0.18 eV on average (8%), and missed our mark on the changes between like reactions (0.28 eV off, or about 100% of their mean size). On those molecules ωB97M-V (7%) and CCSD(T) (5%) met our marks. The highest step of one atom's removal didn't predict the measured activation energies of eight whole etches of Si and SiO₂, and missed our mark. Three of those, all by halogens or their atoms, had a stage for which no path to a stable product was found, and the other five were off by 0.8 eV on average (about 80%). These checks, and any counts of repeated searches, are from calculations in our DFT code, another code. The quickest 26 of 28 steps that were searched afresh in both codes had the same sort of outcome, though in one a search found only a part of the path. Their r²SCAN+rVV10 barriers and other energies differed by a mean 0.018 eV (under 2%), and by at most 0.05 eV but for two reaction energies (0.13 and 0.28 eV), whose searches probably found different products. The other 2 weren't compared. RPBE has no dispersion term, so can put a state that dispersion binds, as it does a large adsorbed molecule, far too high. The methods' agreement is therefore also counted without it. A value “on a cluster” is a hybrid's on the slab, corrected to the named method on a cluster that is cut from it, and so isn't independent of that hybrid's."], "members": [{"member": "amorphous SiO₂ with 4.1 F per nm²; site 2; (*O)₂SiF₂; bond to *O (a back bond)", "note": "Its own record lists a doubt.", "r²SCAN+rVV10": -1.15, "CCSD(T) on a cluster": -0.85, "HSE06-D3(BJ)": -0.93, "rev-vdW-DF2": -0.98, "RPBE": -0.02, "ωB97M-V on a cluster": -0.89}, {"member": "α-quartz SiO₂(0001) with 9.7 F per nm²; site 1; (*O)₂SiF₂; bond to *O (a back bond)", "note": "Its own record lists a doubt.", "r²SCAN+rVV10": -0.87, "CCSD(T) on a cluster": -0.66, "HSE06-D3(BJ)": -0.72, "rev-vdW-DF2": -0.73, "RPBE": -0.24, "ωB97M-V on a cluster": -0.73}], "agreement": {"margin": 0.03, "all methods but CCSD(T) on a cluster and RPBE and ωB97M-V on a cluster": {"on_each_member's_sign": {"agree": 2, "disagree": 0}, "on_each_pair's_order": {"agree": 1, "disagree": 0}}, "all methods": {"on_each_member's_sign": {"agree": 1, "disagree": 0, "too_close_to_tell": 1}, "on_each_pair's_order": {"agree": 0, "disagree": 1}}, "HSE06-D3(BJ) against r²SCAN+rVV10": {"on_each_member's_sign": {"agree": 2, "disagree": 0}, "on_each_pair's_order": {"agree": 1, "disagree": 0}, "mean_difference": 0.185, "mean_absolute_difference_as_percent_of_the_mean_size": 18.3, "mean_absolute_difference_in_changes_between_members_as_percent_of_their_mean_size": 25.0}, "rev-vdW-DF2 against r²SCAN+rVV10": {"on_each_member's_sign": {"agree": 2, "disagree": 0}, "on_each_pair's_order": {"agree": 1, "disagree": 0}, "mean_difference": 0.155, "mean_absolute_difference_as_percent_of_the_mean_size": 15.3, "mean_absolute_difference_in_changes_between_members_as_percent_of_their_mean_size": 10.7}, "CCSD(T) on a cluster against r²SCAN+rVV10": {"on_each_member's_sign": {"agree": 2, "disagree": 0}, "on_each_pair's_order": {"agree": 1, "disagree": 0}, "mean_difference": 0.255, "mean_absolute_difference_as_percent_of_the_mean_size": 25.2, "mean_absolute_difference_in_changes_between_members_as_percent_of_their_mean_size": 32.1}, "RPBE against r²SCAN+rVV10": {"on_each_member's_sign": {"agree": 1, "disagree": 0, "too_close_to_tell": 1}, "on_each_pair's_order": {"agree": 0, "disagree": 1}, "mean_difference": 0.88, "mean_absolute_difference_as_percent_of_the_mean_size": 87.1, "mean_absolute_difference_in_changes_between_members_as_percent_of_their_mean_size": 178.6}, "ωB97M-V on a cluster against r²SCAN+rVV10": {"on_each_member's_sign": {"agree": 2, "disagree": 0}, "on_each_pair's_order": {"agree": 1, "disagree": 0}, "mean_difference": 0.2, "mean_absolute_difference_as_percent_of_the_mean_size": 19.8, "mean_absolute_difference_in_changes_between_members_as_percent_of_their_mean_size": 42.9}}}, {"quantity": "the reaction energy, in eV", "methods_and_checks": ["Plane-wave PAW DFT on slabs in VASP 6.6.1, with no zero-point terms. A learned potential proposed the structures, r²SCAN+rVV10 converged them, and any other method is a single point on those. Where 17 saddles from the same search were set against experiments, mostly for small molecules on silicon and metals, r²SCAN+rVV10's energy from the gas was off by 0.38 eV on average (70% of their mean size), and too low in 16. Against seven measured activation energies of eliminations from silanes, halodisilanes and germanes in the gas, r²SCAN+rVV10 with zero-point terms was off by 0.18 eV on average (8%), and missed our mark on the changes between like reactions (0.28 eV off, or about 100% of their mean size). On those molecules ωB97M-V (7%) and CCSD(T) (5%) met our marks. The highest step of one atom's removal didn't predict the measured activation energies of eight whole etches of Si and SiO₂, and missed our mark. Three of those, all by halogens or their atoms, had a stage for which no path to a stable product was found, and the other five were off by 0.8 eV on average (about 80%). These checks, and any counts of repeated searches, are from calculations in our DFT code, another code. The quickest 26 of 28 steps that were searched afresh in both codes had the same sort of outcome, though in one a search found only a part of the path. Their r²SCAN+rVV10 barriers and other energies differed by a mean 0.018 eV (under 2%), and by at most 0.05 eV but for two reaction energies (0.13 and 0.28 eV), whose searches probably found different products. The other 2 weren't compared. RPBE has no dispersion term, so can put a state that dispersion binds, as it does a large adsorbed molecule, far too high. The methods' agreement is therefore also counted without it. A value “on a cluster” is a hybrid's on the slab, corrected to the named method on a cluster that is cut from it, and so isn't independent of that hybrid's."], "members": [{"member": "amorphous SiO₂ with 4.1 F per nm²; site 2; (*O)₂SiF₂; bond to *O (a back bond)", "note": "Its own record lists a doubt.", "r²SCAN+rVV10": -0.39, "CCSD(T) on a cluster": -0.31, "HSE06-D3(BJ)": -0.3, "rev-vdW-DF2": -0.3, "RPBE": -0.1, "ωB97M-V on a cluster": -0.34}, {"member": "α-quartz SiO₂(0001) with 9.7 F per nm²; site 1; (*O)₂SiF₂; bond to *O (a back bond)", "note": "Its own record lists a doubt. It's to the lowest product found, which is at another bond or site than the path. The path's own is -0.06 eV in r²SCAN+rVV10.", "r²SCAN+rVV10": -0.44, "HSE06-D3(BJ)": -0.28, "rev-vdW-DF2": -0.32, "RPBE": -0.09}], "agreement": {"margin": 0.03, "all methods but CCSD(T) on a cluster and RPBE and ωB97M-V on a cluster": {"on_each_member's_sign": {"agree": 2, "disagree": 0}, "on_each_pair's_order": {"agree": 0, "disagree": 0, "too_close_to_tell": 1}}, "all methods": {"on_each_member's_sign": {"agree": 2, "disagree": 0}, "on_each_pair's_order": {"agree": 0, "disagree": 0, "too_close_to_tell": 1}}, "HSE06-D3(BJ) against r²SCAN+rVV10": {"on_each_member's_sign": {"agree": 2, "disagree": 0}, "on_each_pair's_order": {"agree": 0, "disagree": 0, "too_close_to_tell": 1}, "mean_difference": 0.125, "mean_absolute_difference_as_percent_of_the_mean_size": 30.1, "mean_absolute_difference_in_changes_between_members_as_percent_of_their_mean_size": 140.0}, "rev-vdW-DF2 against r²SCAN+rVV10": {"on_each_member's_sign": {"agree": 2, "disagree": 0}, "on_each_pair's_order": {"agree": 0, "disagree": 0, "too_close_to_tell": 1}, "mean_difference": 0.105, "mean_absolute_difference_as_percent_of_the_mean_size": 25.3, "mean_absolute_difference_in_changes_between_members_as_percent_of_their_mean_size": 60.0}, "RPBE against r²SCAN+rVV10": {"on_each_member's_sign": {"agree": 2, "disagree": 0}, "on_each_pair's_order": {"agree": 0, "disagree": 0, "too_close_to_tell": 1}, "mean_difference": 0.32, "mean_absolute_difference_as_percent_of_the_mean_size": 77.1, "mean_absolute_difference_in_changes_between_members_as_percent_of_their_mean_size": 120.0}}}]}